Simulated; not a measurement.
{"formula": "CdGeAs2", "space_group": "I-42d", "property": "point defect", "of": {"defect": "Cd on Ge's site"}, "method": {"name": "r²SCAN+rVV10 supercell at one k-point, searched from several starting structures in PBEsol, corrected for its size, and set against HSE06's band edges", "program": "VASP 6.6.1, with our DFT code for the band edges and the permittivity, and pydefect 0.10.1 for the correction", "known_error": "This sort of defect wasn't checked systematically, but donors' levels deeper than 0.1 eV were 0.4 eV from measured ones on average, and anion vacancies' 0.6 eV; formation energies were 0.5 eV off for Schottky and Frenkel pairs, nearly all in halides, and a like calculation of neutral oxygen vacancies was 0.8 eV off."}, "notes": ["Only the nearest neighbours are listed, so longer bonds may be left out."], "caution": "Some of these results are doubtful; see the notes after them.", "values": {"host_band_gap_eV": 0.52, "stable_charges": [0, -1, -2], "further_charges_may_be_stable": true, "transition_levels": [{"charges": "0/-1", "above_valence_band_eV": null, "below_conduction_band_eV": null}, {"charges": "-1/-2", "above_valence_band_eV": 0.28, "below_conduction_band_eV": 0.24}], "formation_energy_with_fermi_level_at_valence_band_top_eV": {"0": null, "-1": 1.57, "-2": 1.85}, "formation_energy_with_fermi_level_in_mid_gap_eV": 1.31, "growth_for_these_energies": {"favours_the_defect": "most", "chemical_potentials_from_elements_at_0_K_eV": {"Cd": -0.17, "Ge": -0.12}, "in_equilibrium_with": ["solid CdAs from the Materials Project"]}, "opposite_growth": {"chemical_potentials_from_elements_at_0_K_eV": {"Cd": -0.31, "Ge": 0.0}, "in_equilibrium_with": ["solid GeAs from the Materials Project"], "adds_to_formation_energy_eV": 0.25}, "unpaired_electrons": {"-1": 1, "-2": 0}}, "structure": {"cell": {"a": 5.957, "c": 11.236}, "sites": [["Cd", "4a", 0, 0, 0], ["Ge", "4b", 0, 0, 0.5], ["As", "8d", 0.2784, 0.25, 0.125]], "relaxed_in": "r²SCAN+rVV10", "starting_structure": "a calculated one from the Materials Project"}, "ground_state": {"method": "r²SCAN+rVV10", "program": "our DFT code", "energy_above_hull_meV_per_atom": 0, "magnetic_order": "none"}, "notes_on_the_results": {"notes": ["Charges from 0 to −2 were calculated, in a supercell of 48 atoms whose images lie 11.0 Å apart. There, at one mean-value k-point, away from Γ, VASP relaxed six defect structures with PBEsol, and then, with r²SCAN+rVV10, the best at each charge that the defect held. A relaxation stops, often at its first step in the second functional, once it is predicted to gain under 4 meV more in the first or 8 meV in the second, and that gain is counted. One that runs out of steps may have up to 50 meV left. The size correction (after Kumagai and Oba) uses a static permittivity of 15.2 to 15.7 by axis, from our DFT code's perturbation theory with r²SCAN. That functional gives this crystal a direct gap of only 0.18 eV, so the permittivity is a rough one, from a coarse k-mesh that avoids the points of high symmetry.", "Aligned by the mean electrostatic potential, HSE06's valence-band top lies 0.15 eV below r²SCAN+rVV10's, and its conduction-band bottom 0.21 eV above r²SCAN+rVV10's, whose gap is 0.16 eV with the supercell's settings. Unless it is said below, a deep level stays put while those edges move, so its depth changes by that edge's shift.", "The level (0/−1) isn't given: a further hole may well be held like the one before it, but this method can't show how deeply. It isn't known whether the defect can turn positive. At a charge of −1 the hole has a wide orbital made of the band's own states, so that hole's energy is counted from the valence-band top, and moves with it from r²SCAN to HSE06.", "At a charge of −2, it has 4 As at 2.58 Å, where Ge had 4 As at 2.44 Å. At a charge of −1, with one unpaired electron and 33% of the atoms' spin on two As, it has 4 As at 2.57 to 2.61 Å, where Ge had 4 As at 2.44 Å.", "The following capture's numbers are only for information, and aren't settled, since a carrier has a wide orbital, which so small a cell confines. At a charge of −2 the defect can capture a hole from the valence-band top, which frees 0.28 eV. The atoms then move, by 1.7 amu^½ Å in mass-weighted distance, and give 0.06 eV to phonons, so the emission peaks at 0.22 eV. They relax too little within the cell for the phonons' energy to be told from noise, but by a classical estimate the band is 0.13 eV wide at half its height at 300 K. As it came, that energy is 20 meV, for a Huang–Rhys factor of 2.8, which is only for information. The two states' parabolas cross 0.22 eV up, which is the classical barrier to capture without light. Any error in HSE06's gap passes into these energies.", "That near the conduction-band bottom, and at so high a charge, (−1/−2) may not lie in the gap at all, given the error of the correction for the cell's size.", "These further numbers aren't settled. By r²SCAN+rVV10's own states, at 0, −1 and −2, (0/−1) lies 0.02 eV inside the valence band. A carrier in a wide orbital is counted from its band edge there, and moves with it from r²SCAN to HSE06. The energy of so spread a hole depends on the cell. At its one k-point, the perfect crystal's highest filled level lies 0.42 eV below the valence-band top.", "These numbers aren't settled, and are only for information. With the Fermi level at the valence-band top, the formation energy came out at 1.56 eV or less at a charge of 0. A bound isn't a run's energy, but that of the next charge with a weakly bound carrier added.", "The remaining notes are on the crystal's structure and ground state.", "In r²SCAN+rVV10, a gap as narrow as this crystal's is often half the real one, or less."]}, "run_times": {"this_property": ["Our DFT code, r²SCAN single point, 2 runs (8 atoms): 5 s (75 k-points) and 8 s (200 k-points) on 4 vCPUs (AMD EPYC).", "Our DFT code, r²SCAN single point with band energies, 4 runs (8 atoms): from 6 s (147 k-points, bands at 3 k-points) to 13 s (5×5×5 k-mesh, bands at 4 k-points) on 4 vCPUs (AMD EPYC), summing to 39 s.", "Our DFT code, HSE06 single point (8 atoms, 75 k-points): 23 s on 16 vCPUs (AMD EPYC).", "Our DFT code, HSE06 single point with band energies (8 atoms, 75 k-points, bands at 3 k-points): 57 s on 16 vCPUs (AMD EPYC).", "Our DFT code, r²SCAN DFPT permittivity and Born charges with their ground state (8 atoms, 75 k-points): 13 min on 4 vCPUs (AMD EPYC).", "Our DFT code, r²SCAN DFPT Γ-point phonons with their ground state (8 atoms, 75 k-points): 9.9 min on 16 vCPUs (AMD EPYC).", "pydefect, finite-size charge corrections, 7 runs: 2 to 3 s each on 4 vCPUs (AMD EPYC), summing to 17 s.", "Its runs, timed or not, include those on the perfect crystal, and any on an element, but not those behind its hull of competing phases."]}}